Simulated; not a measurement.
{"formula": "HgZnTe2", "space_group": "Cm", "property": "Bader charges", "method": {"name": "r²SCAN+rVV10, with Bader's analysis of the density", "program": "our DFT code", "known_error": "In our tests on over 100 crystals, our DFT code's and VASP's mean charges of an element differed by 0.01 e in the median, and by about 0.3 e at most, in perchlorates, where our DFT code's match a calculation with all the electrons."}, "notes": ["Sites are numbered by element in the order of the structure's list, and are given only where an element's atoms differ by 0.05 e or more.", "A Bader charge is not an oxidation state: in a salt it's usually smaller, and in an alloy it also counts how the atoms share the space.", "Our own script averages the atoms' charges, and gives any maximum of the density on a bond between two like atoms of a non-metal or metalloid to those atoms.", "The values leave out spin–orbit coupling.", "The remaining notes are on the crystal's structure and ground state.", "The ground state's two gaps alone don't show whether spin–orbit coupling has inverted the bands.", "Without spin–orbit coupling, a narrow gap in r²SCAN+rVV10 of a compound of Sb, Te, Hg or Tl can be too wide as well as too narrow.", "With spin–orbit coupling a gap in r²SCAN+rVV10 is usually too narrow, unless the bands are inverted, so it needn't be nearer the real one than the gap without."], "structure": {"cell": {"a": 14.747, "b": 4.436, "c": 7.739, "beta": 99.67}, "sites": [["Hg", "2a", 0, 0, 0], ["Hg", "2a", 0.2449, 0, 0.7335], ["Zn", "2a", 0.4938, 0, 0.4837], ["Zn", "2a", 0.7486, 0, 0.2426], ["Te", "2a", 0.194, 0, 0.0683], ["Te", "2a", 0.4384, 0, 0.7892], ["Te", "2a", 0.6747, 0, 0.5302], ["Te", "2a", 0.9301, 0, 0.3169]], "relaxed_in": "r²SCAN+rVV10", "starting_structure": "a calculated one from the Alexandria database"}, "values": {"mean_charges_e": {"Hg": 0.17, "Zn": 0.6, "Te": -0.38}, "charges_of_unlike_sites_e": {"Te1": -0.38, "Te2": -0.28, "Te3": -0.38, "Te4": -0.48}, "mean_basin_volumes_Å3": {"Hg": 29.1, "Zn": 17.2, "Te": 39.2}}, "ground_state": {"method": "r²SCAN+rVV10", "program": "our DFT code", "energy_above_hull_meV_per_atom": 8, "magnetic_order": "none"}, "run_times": {"this_property": ["Our DFT code, r²SCAN+rVV10 single point with Bader charges (8 atoms, 160 k-points): 53 s on 4 vCPUs (AMD EPYC)."]}}